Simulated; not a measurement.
{"formula": "TlZnPO4", "space_group": "P2_1", "property": "second-order optical susceptibility", "method": {"name": "r²SCAN perturbation theory to third order, for the electrons at low frequency with the ions held", "program": "The DFT code, with our own scripts for the figures over directions", "known_error": "In our tests on 17 crystals with gaps over 1.5 eV in r²SCAN, a main entry was typically 15% from the one measured with infrared light and at worst 3 times it, in NaNO₂, and small entries were far rougher."}, "notes": ["The response has local fields but no excitons, and keeps r²SCAN's own gap, which is about 4.4 eV on its k-mesh, though a mesh can miss the band edges.", "d is half of χ⁽²⁾, in Voigt's notation with x, y and z along a, b and c. Symmetry, and Kleinman's at low frequency, gives the entries that aren't listed, and all change sign in the inverted crystal.", "A powder's d is Kurtz and Perry's root mean square over orientations, which ignores phase matching. The largest d is a size, without its sign.", "Miller's ratio is the powder's d over the cube of the mean linear susceptibility.", "r²SCAN can make the gap of an oxide of Zn far too narrow and the electrons' response too large, as in our tests it made ZnO's d₃₃ three times what Zu et al. (arXiv:2304.14532) measured.", "The tests that give the known error had no compound of Tl.", "The values leave out spin–orbit coupling.", "The remaining notes are on the crystal's structure and ground state.", "The gap in r²SCAN is typically 20 to 30% too narrow, by our tests.", "With spin–orbit coupling a gap in r²SCAN is usually too narrow, so it needn't be nearer the real one than the gap without."], "values": {"powder_d_pm_per_V": 1.27, "largest_d_with_pump_and_harmonic_polarised_alike_pm_per_V": 2.62, "light_polarised_for_that_d": "along b", "d_pm_per_V": {"d22": 2.62, "d23": -1.24, "d16": -0.72, "d14": 0.26}, "refractive_indices_for_light_polarised": {"along b": 1.81, "at θ = 72° from z and φ = 180° from x": 1.81, "at θ = 18° from z and φ = 0° from x": 1.811}, "miller_ratio_pm_per_V": 0.108}, "structure": {"cell": {"a": 8.756, "b": 5.48, "c": 8.774, "beta": 90.91}, "sites": [["Tl", "2a", 0.0022, 0, 0.1888], ["Tl", "2a", 0.4953, 0.5201, 0.6809], ["Zn", "2a", 0.1731, 0.0118, 0.5975], ["Zn", "2a", 0.3286, 0.4863, 0.0742], ["P", "2a", 0.1912, 0.5118, 0.4005], ["P", "2a", 0.3072, 0.9891, 0.9316], ["O", "2a", 0.0321, 0.492, 0.3234], ["O", "2a", 0.2012, 0.3554, 0.5464], ["O", "2a", 0.2191, 0.7803, 0.0105], ["O", "2a", 0.2199, 0.23, 0.9583], ["O", "2a", 0.2264, 0.7809, 0.44], ["O", "2a", 0.3128, 0.4193, 0.2887], ["O", "2a", 0.3206, 0.9357, 0.7601], ["O", "2a", 0.467, 0.0111, 0.0063]], "relaxed_in": "r²SCAN", "starting_structure": "a calculated one from the Materials Project"}, "ground_state": {"method": "r²SCAN", "program": "dft", "energy_above_hull_meV_per_atom": 0, "magnetic_order": "none"}, "run_times": {"this_property": ["r²SCAN DFPT Raman tensors and χ⁽²⁾ with their ground state (28 atoms, 12 k-points, 36-point k-mesh for the density and further k-points of its own for the field's response): 3.6 min on 16 vCPUs (Intel Xeon)."]}}